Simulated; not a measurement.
{"material": "amorphous SiO₂/largely crystalline HfO₂ with an oxide layer of 75% Ge and 25% Th", "family": "dipole layers between amorphous silica and largely crystalline hafnia", "design": {"dopant": "Ge", "codopant": "Th", "share": 25}, "added_cations_1e14_per_cm2": {"Ge": 5.44, "Th": 1.81}, "method": "Learned potentials made this structure. NEP89 quenched the two films, and PET-MAD relaxed them, and then, with every mass set to 25 u, melted the middle of the stack at 5000 K, held it at 3200 K for 4.5 ps, cooled it to 1400 K in 9 ps and then to 100 K, and relaxed it. r²SCAN at 500 eV (PAW, Γ point, dipole correction) then relaxed it for up to 12 steps, towards 0.12 eV/Å. Atoms tagged 0 stayed where the potentials put them, and those tagged 2 moved as one body. The undoped stacks' and crystalline oxides' values were calculated beforehand in the DFT code, with the same PAW files. A threshold shift is the vacuum step of a blank, which is the same stack with a layer of HfO₂, less this stack's.", "check_against_measurements": "This method missed its check: for six elements, differences between mean shifts were 0.32 V off, where 0.25 was allowed and predicting no change gives 0.44. That supports a large change's direction, and not its size. The other quantities are unchecked. No measured shift was compared for Ge. No measured shift was compared for Th.", "limits": "There is no silicon channel, gate metal or fixed charge, and the layer was put at the interface by hand. The potentials have no explicit long-range electrostatics. PET-MAD's energies favour large dipoles more than r²SCAN's do, so it probably exaggerates differences between layers. The slab's free faces can set its gap. The melt's height is fixed by an assumed volume for each oxide, which the added thickness mostly repeats.", "note": "This is one small glass. Its step scatters from glass to glass by 0.6 to 1.2 V, depending on the layer, so only the mean of many is a prediction. A state's shares are as the DFT code divides it among the atoms, and another division would give other shares.", "zero_of_the_shifts": "The blank only adds HfO₂ to HfO₂, which should shift nothing, yet its vacuum step lies 0.26 ± 0.05 V from that of the stack with no layer, for an unknown cause. So the zero of these shifts is unsure by about that much, and those from the blank were mostly more negative than the measured ones. This layer's mean shift is negative from the blank and positive from the stack with no layer, so the calculation doesn't show which way it moves a threshold.", "threshold_shift_of_all_cells_V": {"mean": -0.106, "standard_error": 0.07, "cells": 124, "mean_from_the_stack_with_no_layer": 0.166}, "r2SCAN": {"vacuum_step_hafnia_less_silica_eV": -0.368, "slab_gap_eV": 3.309, "highest_filled_state_shares": {"O": 0.95, "Si": 0.0, "Hf": 0.05, "Ge": 0.0, "Th": 0.0}, "lowest_empty_state_shares": {"O": 0.6, "Si": 0.06, "Hf": 0.03, "Ge": 0.29, "Th": 0.02}, "threshold_shift_V": -1.203, "largest_force_left_eV_per_angstrom": 0.061, "dopants": {"Ge": {"effective_coordination_number": 3.95, "oxygen_bond_angstrom": 1.756, "share_of_its_oxygens_on_Si": 0.41, "share_of_its_oxygens_on_Hf": 0.45}, "Th": {"effective_coordination_number": 5.61, "oxygen_bond_angstrom": 2.328, "share_of_its_oxygens_on_Si": 0.17, "share_of_its_oxygens_on_Hf": 0.83}}, "Si_O_Si_bridges": 42, "oxygens_on_one_Si": 12, "O_O_bonds": 0}, "structure_from_the_learned_potentials": {"cell_angstrom": [10.5, 10.5, 29.0], "elements": "O Si Si O O Si Si O O Si O O O O O O Si Si O O O O O Si O O O O O Si O O Si Si Si O O O O O Si O Si O O Si O Si O O O O O O Si Si Si O Si O Si O O O O O Si Si Si O O O O O O O Hf O O Hf Hf O Hf O Hf O O Hf O O O Hf O O Hf O Hf O O Hf O O O O Hf O O O Hf Hf O O O Hf O Hf O Hf O O O Hf O Hf O Hf O O O Hf O O Hf O O Hf O Hf O O O Hf O O O O Ge Th O Ge O O O Ge O Th Ge O O O O O O Ge O Ge O O", "tags": "011101101001001000001100111100000101100011010011010001100011010011011000122121121211212112122221111211222212211222212111211221121211122122112122111111111111111111111111", "positions_angstrom": [[3.617, 1.126, 7.244], [8.301, 5.638, 14.499], [8.241, 1.245, 11.816], [8.516, 1.492, 10.239], [2.63, 7.328, 5.418], [6.985, 5.647, 11.602], [1.68, 1.172, 10.56], [6.095, 4.151, 5.655], [2.754, 6.56, 17.288], [1.507, 3.139, 6.04], [9.418, 0.23, 5.871], [1.81, 7.918, 9.889], [2.141, 4.634, 5.801], [0.182, 6.115, 5.863], [6.005, 2.791, 9.994], [10.441, 2.784, 5.708], [6.279, 2.517, 5.845], [1.749, 6.162, 6.194], [7.219, 9.412, 6.723], [8.988, 1.961, 7.794], [2.073, 10.332, 11.371], [9.18, 2.057, 12.891], [2.459, 2.173, 5.144], [8.832, 9.543, 6.824], [6.224, 4.308, 12.063], [4.253, 8.722, 10.671], [8.725, 7.874, 10.802], [7.709, 2.117, 15.542], [9.32, 8.074, 6.428], [2.61, 7.685, 8.513], [4.846, 8.746, 6.184], [6.202, 2.205, 7.444], [6.778, 5.261, 6.645], [8.459, 8.65, 12.242], [9.443, 6.507, 6.799], [0.434, 0.944, 9.577], [6.692, 1.671, 12.178], [1.699, 2.822, 7.635], [9.465, 6.393, 8.431], [7.808, 2.2, 5.393], [10.119, 8.086, 14.833], [5.883, 6.638, 10.882], [3.26, 8.761, 5.961], [0.127, 6.084, 10.92], [5.09, 1.649, 5.128], [9.194, 1.832, 6.17], [2.981, 1.528, 9.677], [3.151, 9.196, 11.804], [9.324, 9.931, 8.323], [8.163, 5.391, 10.522], [3.969, 6.852, 8.827], [2.619, 8.9, 7.439], [6.53, 4.688, 8.145], [8.646, 10.223, 11.996], [5.745, 2.854, 11.565], [3.077, 2.262, 8.271], [6.088, 8.315, 7.09], [6.265, 6.781, 6.6], [9.284, 6.497, 10.076], [1.418, 2.517, 11.436], [3.602, 1.123, 5.613], [4.2, 2.684, 12.06], [8.343, 5.433, 6.3], [1.749, 6.509, 7.801], [6.944, 8.556, 12.813], [9.678, 8.274, 13.273], [5.746, 3.326, 8.522], [9.426, 0.942, 8.996], [5.073, 7.598, 9.832], [5.972, 8.356, 8.723], [3.092, 10.142, 5.111], [4.138, 3.494, 8.371], [4.048, 7.836, 15.055], [0.256, 7.932, 21.866], [0.305, 9.683, 23.82], [8.72, 0.813, 18.407], [1.671, 9.681, 22.346], [2.686, 5.2, 11.387], [6.648, 9.736, 20.353], [6.92, 2.675, 22.364], [1.994, 7.982, 19.081], [5.508, 0.93, 21.876], [5.775, 0.944, 19.605], [5.853, 9.651, 18.155], [9.511, 4.426, 23.456], [10.265, 1.888, 15.739], [8.363, 9.679, 23.886], [0.573, 4.466, 19.752], [0.303, 7.577, 18.125], [8.031, 4.424, 22.077], [3.88, 1.105, 19.369], [6.92, 6.176, 22.364], [3.106, 9.68, 23.88], [8.365, 6.179, 23.886], [1.67, 2.68, 22.343], [3.998, 7.428, 19.543], [5.933, 8.034, 19.56], [5.83, 4.491, 18.253], [4.079, 9.859, 12.956], [6.923, 9.677, 22.36], [2.222, 9.118, 17.119], [3.176, 4.037, 18.762], [5.55, 2.675, 23.836], [5.504, 4.424, 21.878], [1.669, 6.182, 22.346], [2.786, 7.932, 22.062], [1.638, 6.211, 20.099], [8.034, 7.927, 22.072], [9.51, 7.928, 23.456], [7.58, 4.391, 19.546], [6.763, 6.241, 20.15], [5.505, 7.92, 21.877], [8.364, 2.674, 23.889], [9.512, 0.928, 23.455], [5.55, 6.173, 23.837], [10.184, 0.24, 19.88], [0.254, 4.43, 21.864], [4.142, 5.659, 18.462], [0.732, 3.685, 17.901], [5.514, 6.974, 17.603], [0.307, 2.681, 23.821], [2.494, 2.204, 18.545], [6.763, 2.66, 20.221], [4.253, 4.429, 23.458], [5.549, 9.677, 23.827], [6.361, 3.368, 16.64], [9.248, 9.023, 19.823], [2.788, 0.929, 22.06], [9.32, 5.791, 19.63], [4.253, 7.928, 23.458], [6.886, 8.336, 15.573], [1.161, 7.583, 14.993], [9.612, 2.574, 17.734], [2.784, 4.433, 22.062], [0.306, 6.179, 23.822], [5.45, 8.932, 14.112], [0.259, 0.935, 21.864], [4.254, 0.928, 23.456], [1.422, 9.622, 20.097], [1.462, 2.685, 20.273], [8.036, 0.927, 22.069], [1.083, 0.191, 16.205], [3.107, 2.68, 23.873], [3.107, 6.182, 23.877], [8.19, 3.976, 17.59], [9.148, 4.278, 14.484], [1.735, 6.689, 11.19], [7.306, 10.387, 16.726], [0.695, 0.986, 18.256], [2.588, 3.613, 12.164], [9.37, 3.21, 19.7], [5.634, 0.12, 15.071], [9.867, 9.426, 15.737], [9.365, 7.454, 19.056], [9.16, 6.798, 15.25], [3.67, 1.637, 14.538], [6.938, 6.987, 16.645], [4.878, 3.242, 15.429], [7.915, 7.663, 17.994], [7.703, 6.055, 13.045], [6.162, 1.702, 17.679], [2.39, 7.829, 12.363], [2.386, 3.415, 13.843], [9.116, 2.528, 14.556], [1.954, 0.173, 14.533], [2.599, 7.768, 15.991], [7.052, 5.504, 15.633], [2.626, 1.573, 16.604]]}, "structure_after_r2SCAN": {"cell_angstrom": [10.5, 10.5, 29.0], "elements": "O Si Si O O Si Si O O Si O O O O O O Si Si O O O O O Si O O O O O Si O O Si Si Si O O O O O Si O Si O O Si O Si O O O O O O Si Si Si O Si O Si O O O O O Si Si Si O O O O O O O Hf O O Hf Hf O Hf O Hf O O Hf O O O Hf O O Hf O Hf O O Hf O O O O Hf O O O Hf Hf O O O Hf O Hf O Hf O O O Hf O Hf O Hf O O O Hf O O Hf O O Hf O Hf O O O Hf O O O O Ge Th O Ge O O O Ge O Th Ge O O O O O O Ge O Ge O O", "tags": "011101101001001000001100111100000101100011010011010001100011010011011000122121121211212112122221111211222212211222212111211221121211122122112122111111111111111111111111", "positions_angstrom": [[3.617, 1.126, 7.244], [8.251, 5.634, 14.429], [8.158, 1.222, 11.77], [8.412, 1.412, 10.189], [2.63, 7.328, 5.418], [6.948, 5.633, 11.57], [1.644, 1.198, 10.537], [6.095, 4.151, 5.655], [2.668, 6.497, 17.132], [1.507, 3.139, 6.04], [9.418, 0.23, 5.871], [1.771, 7.919, 9.861], [2.141, 4.634, 5.801], [0.182, 6.115, 5.863], [6.0, 2.804, 9.992], [10.441, 2.784, 5.708], [6.279, 2.517, 5.845], [1.749, 6.162, 6.194], [7.219, 9.412, 6.723], [8.988, 1.961, 7.794], [1.998, 10.332, 11.31], [9.116, 2.116, 12.748], [2.459, 2.173, 5.144], [8.832, 9.543, 6.824], [6.213, 4.291, 12.066], [4.206, 8.726, 10.633], [8.672, 7.894, 10.726], [7.642, 2.11, 15.382], [9.32, 8.074, 6.428], [2.61, 7.685, 8.513], [4.846, 8.746, 6.184], [6.202, 2.205, 7.444], [6.778, 5.261, 6.645], [8.382, 8.638, 12.175], [9.443, 6.507, 6.799], [0.386, 0.995, 9.571], [6.611, 1.636, 12.155], [1.699, 2.822, 7.635], [9.465, 6.393, 8.431], [7.808, 2.2, 5.393], [10.047, 8.051, 14.748], [5.833, 6.609, 10.858], [3.26, 8.761, 5.961], [0.074, 6.102, 10.93], [5.09, 1.649, 5.128], [9.194, 1.832, 6.17], [2.96, 1.516, 9.663], [3.083, 9.214, 11.748], [9.324, 9.931, 8.323], [8.122, 5.388, 10.484], [3.969, 6.852, 8.827], [2.619, 8.9, 7.439], [6.53, 4.688, 8.145], [8.6, 10.224, 12.042], [5.7, 2.852, 11.557], [3.077, 2.262, 8.271], [6.088, 8.315, 7.09], [6.265, 6.781, 6.6], [9.245, 6.498, 10.062], [1.394, 2.546, 11.396], [3.602, 1.123, 5.613], [4.144, 2.71, 12.006], [8.343, 5.433, 6.3], [1.749, 6.509, 7.801], [6.843, 8.54, 12.669], [9.588, 8.211, 13.193], [5.746, 3.326, 8.522], [9.392, 0.934, 8.99], [5.058, 7.604, 9.826], [5.972, 8.356, 8.723], [3.092, 10.142, 5.111], [4.138, 3.494, 8.371], [3.958, 7.804, 14.896], [0.119, 7.924, 21.685], [0.168, 9.675, 23.64], [8.6, 0.814, 18.232], [1.533, 9.673, 22.165], [2.64, 5.227, 11.368], [6.527, 9.738, 20.176], [6.782, 2.666, 22.183], [1.894, 7.999, 18.935], [5.371, 0.921, 21.695], [5.667, 0.942, 19.422], [5.751, 9.657, 17.977], [9.374, 4.417, 23.275], [10.197, 1.864, 15.592], [8.226, 9.671, 23.705], [0.456, 4.473, 19.576], [0.2, 7.607, 17.972], [7.894, 4.416, 21.896], [3.773, 1.103, 19.209], [6.782, 6.167, 22.183], [2.969, 9.671, 23.699], [8.228, 6.17, 23.705], [1.533, 2.672, 22.162], [3.882, 7.485, 19.364], [5.823, 8.043, 19.394], [5.719, 4.483, 18.075], [4.016, 9.901, 12.872], [6.785, 9.668, 22.179], [2.164, 9.084, 16.959], [3.091, 4.015, 18.576], [5.412, 2.666, 23.656], [5.367, 4.416, 21.697], [1.532, 6.173, 22.165], [2.648, 7.923, 21.881], [1.547, 6.204, 19.915], [7.897, 7.918, 21.892], [9.372, 7.919, 23.275], [7.461, 4.386, 19.372], [6.615, 6.226, 19.966], [5.368, 7.912, 21.696], [8.227, 2.666, 23.708], [9.374, 0.92, 23.274], [5.413, 6.165, 23.656], [10.056, 0.252, 19.712], [0.117, 4.422, 21.683], [4.043, 5.658, 18.354], [0.63, 3.695, 17.729], [5.397, 6.963, 17.444], [0.169, 2.672, 23.64], [2.385, 2.197, 18.398], [6.65, 2.653, 20.034], [4.115, 4.42, 23.277], [5.412, 9.669, 23.646], [6.266, 3.369, 16.474], [9.111, 9.037, 19.667], [2.651, 0.921, 21.879], [9.204, 5.797, 19.442], [4.116, 7.919, 23.277], [6.813, 8.313, 15.416], [1.083, 7.538, 14.868], [9.515, 2.586, 17.571], [2.646, 4.425, 21.881], [0.168, 6.17, 23.641], [5.368, 8.904, 13.998], [0.122, 0.926, 21.683], [4.117, 0.919, 23.276], [1.291, 9.635, 19.922], [1.34, 2.682, 20.094], [7.899, 0.919, 21.888], [1.006, 0.163, 16.07], [2.97, 2.672, 23.692], [2.97, 6.174, 23.696], [8.088, 3.97, 17.418], [9.102, 4.28, 14.391], [1.681, 6.707, 11.173], [7.224, 10.389, 16.569], [0.574, 0.993, 18.09], [2.539, 3.646, 12.148], [9.26, 3.207, 19.521], [5.545, 0.094, 14.941], [9.798, 9.404, 15.625], [9.261, 7.471, 18.898], [9.096, 6.778, 15.208], [3.596, 1.598, 14.445], [6.832, 6.974, 16.511], [4.85, 3.244, 15.196], [7.804, 7.673, 17.845], [7.68, 6.08, 12.978], [6.051, 1.697, 17.489], [2.333, 7.857, 12.328], [2.307, 3.425, 13.811], [9.06, 2.532, 14.425], [1.841, 0.166, 14.383], [2.525, 7.709, 15.856], [6.964, 5.496, 15.499], [2.561, 1.522, 16.472]]}, "run_times": ["melt and quench of 2 cells with the learned potential PET-MAD, 64 runs (168 atoms): 2,076 to 5,942 s each on 4 vCPUs (AMD EPYC, Intel Xeon).", "r²SCAN relaxation, 127 runs (168 atoms): 163 to 1,431 s each on 16 vCPUs (AMD EPYC, Intel Xeon).", "HSE06 single point, 4 runs (168 atoms): 518 to 877 s each on 16 vCPUs (AMD EPYC, Intel Xeon)."]}